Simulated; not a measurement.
{"formula": "BaAg2GeSe4", "space_group": "I222", "property": "point defect", "of": {"defect": "Ho on Ag's site"}, "method": {"name": "HSE06 supercell at one k-point, with the atoms held where r²SCAN+rVV10 left them after a search in PBEsol, and corrected for its size, with the 4f electrons of Ho held in the core, as many as Ho³⁺ has", "program": "VASP 6.6.1, with our DFT code for the band gap and the permittivities, and pydefect 0.10.1 for the correction", "known_error": "This sort of defect wasn't checked systematically, but donors' levels deeper than 0.1 eV were 0.3 eV from measured ones on average, and anion vacancies' 0.5 eV; any level at which the 4f shell of Ho gains or loses an electron is missing, and so is any charge that needs one."}, "notes": ["Only the nearest neighbours are listed, so longer bonds may be left out.", "The remaining notes are on the crystal's structure and ground state.", "r²SCAN+rVV10 puts Cu's and Ag's filled d levels too high, so such a compound's gap is typically 0.6 to 1.1 eV too narrow, and can close."], "caution": "Some of these results are doubtful; see the notes after them.", "structure": {"cell": {"a": 7.05, "b": 7.276, "c": 8.221}, "sites": [["Ag", "4i", 0, 0, 0.3148], ["Ba", "2b", 0.5, 0, 0], ["Ge", "2d", 0, 0.5, 0], ["Se", "8k", 0.1927, 0.3081, 0.8377]], "relaxed_in": "r²SCAN+rVV10", "starting_structure": "a measured one from the Crystallography Open Database"}, "values": {"host_band_gap_eV": 0.92, "stable_charges": null, "transition_levels": [{"charges": "+2/0", "above_valence_band_eV": null, "below_conduction_band_eV": null}]}, "ground_state": {"method": "r²SCAN+rVV10", "program": "our DFT code", "energy_above_hull_meV_per_atom": 0, "magnetic_order": "none"}, "notes_on_the_results": {"notes": ["Charges from +2 to 0 were calculated, in a supercell of 48 atoms whose images lie 11.0 Å apart. There, at one mean-value k-point, away from Γ, VASP relaxed ten defect structures with PBEsol, and then, with r²SCAN+rVV10, the best at each charge that the defect held. A relaxation stops, often at its first step in the second functional, once it is predicted to gain under 4 meV more in the first or 8 meV in the second, and that gain is counted. One that runs out of steps may have up to 50 meV left. The size correction (after Kumagai and Oba) uses a static permittivity of 10.3 to 14.1 by axis, from our DFT code's perturbation theory with r²SCAN. That functional gives this crystal a direct gap of only 0.42 eV, so the permittivity is a rough one, from a coarse k-mesh that avoids the points of high symmetry.", "VASP then ran HSE06 on two of the defect's structures and on the perfect cell, with the atoms held. Those are the states that were stable in r²SCAN or might become so, and the hybrid hasn't tested any other charge. The valence-band top is the perfect cell's highest level, moved by r²SCAN's step from its k-point to the true top, and the gap of 0.9 eV is HSE06's by our DFT code.", "As the Fermi level rises through the gap, the defect's charge seems to go from +2 to 0. (+2/0) isn't settled: at a charge of +1, the search for a trapped electron found only one that has at most a quarter of its orbital on any one atom, and whose depth this method can't give. Such a carrier can still be a small polaron that one atom shares with its neighbours. By r²SCAN or r²SCAN+rVV10, with the self-interaction taken out, most that we examined had over two thirds of their orbital on seven atoms. Whatever that state's energy, the charges +2 and 0 cross 0.57 eV above the valence-band top and 0.35 eV below the conduction-band bottom. The charge of 0 may not be stable at all, since the state at a charge of +1 may lie lower. No negative state was found to be stable in the gap.", "Counting from the valence-band top, the study from r²SCAN+rVV10's energies, in the same gap, has (+2/0) unsettled at 0.41 eV.", "At a charge of +2, it has 6 Se at 2.76 to 3.08 Å, where Ag had 4 Se at 2.58 to 2.91 Å and 1 Ag at 3.05 Å, and lies 0.6 Å off the site, and one Ag atom has moved 0.9 Å away from the defect's site. At a charge of 0, it has 5 Se at 2.64 to 3.11 Å, where Ag had 4 Se at 2.58 to 2.91 Å and 1 Ag at 3.05 Å, and lies 0.6 Å off the site, and one Ag atom has moved 0.9 Å away from the defect's site.", "The 4f electrons of Ho are held in the core, so any band edge, level or trapping that they would bring is left out. No run was made at a negative charge, since the search stops where PBEsol shows no level of the defect's own for more electrons, so such a state isn't ruled out."]}, "run_times": {"this_property": ["Our DFT code, r²SCAN single point, 2 runs (8 atoms): 8 s (4×4×4 k-mesh) and 15 s (192 k-points) on 4 vCPUs (AMD EPYC).", "Our DFT code, r²SCAN single point with band energies, 3 runs (8 atoms): from 12 s (108 k-points, bands at 4 k-points) to 30 s (108 k-points, bands at 95 k-points) on 4 vCPUs (AMD EPYC), summing to 55 s.", "Our DFT code, HSE06 single point with band energies (8 atoms, 4×4×4 k-mesh, bands at 1 k-point): 70 s on 16 vCPUs (AMD EPYC).", "Our DFT code, HSE06 single point (8 atoms, 4×4×4 k-mesh): 31 s on 16 vCPUs (AMD EPYC).", "Our DFT code, r²SCAN DFPT permittivity and Born charges with their ground state (8 atoms, 45 k-points): 7.3 min on 4 vCPUs (AMD EPYC).", "Our DFT code, r²SCAN DFPT Γ-point phonons with their ground state (8 atoms, 45 k-points): 8.6 min on 16 vCPUs (AMD EPYC).", "pydefect, finite-size charge corrections, 15 runs: 2 to 3 s each on 4 vCPUs, summing to 32 s.", "Its runs, timed or not, include those on the perfect crystal, and the semilocal search for the defect's structures."]}}